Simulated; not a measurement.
{"formula": "Cd4TeSe3", "space_group": "P-43m", "property": "point defect", "of": {"defect": "Li on Cd's site"}, "method": {"name": "HSE06 supercell at one k-point, with the atoms relaxed from where r²SCAN+rVV10 left them after a search in PBEsol, and corrected for its size, with r²SCAN+rVV10's changes of energy in a larger supercell of 96 atoms", "program": "VASP 6.6.1, with our DFT code for the band gap and the permittivities, and pydefect 0.10.1 for the correction", "known_error": "Only two deep acceptors' levels were checked, which were 0.06 and 0.13 eV deeper than measured; it binds localised holes less deeply than our study in r²SCAN, by up to 2 eV in the widest gaps; those tests had no larger supercell and no relaxation in the hybrid."}, "notes": ["Charges from +1 to −1 were calculated, in a supercell of 48 atoms whose images lie 10.7 Å apart. There, at one mean-value k-point, away from Γ, VASP relaxed eleven defect structures with PBEsol, and then, with r²SCAN+rVV10, the best at each charge that the defect held. A relaxation stops, often at its first step in the second functional, once it is predicted to gain under 4 meV more in the first or 8 meV in the second, and that gain is counted. One that runs out of steps may have up to 50 meV left. The size correction (after Kumagai and Oba) uses a static permittivity of 10.2.", "This Li has no valence electron left to give once the defect's charge is −1, so at +1 the further holes are on the host's atoms, some of which may have formed a new bond. Only the nearest neighbours are listed, so longer bonds may be left out.", "The remaining notes are on the crystal's structure and ground state.", "Without spin–orbit coupling, a narrow gap in r²SCAN+rVV10 of a compound of Sb, Te, Hg or Tl can be too wide as well as too narrow.", "With spin–orbit coupling a gap in r²SCAN+rVV10 is usually too narrow, so it needn't be nearer the real one than the gap without."], "caution": "Some of these results are doubtful; see the notes after them.", "structure": {"cell": {"a": 6.206}, "sites": [["Cd", "4e", 0.2589, 0.2589, 0.2589], ["Te", "1a", 0, 0, 0], ["Se", "3c", 0, 0.5, 0.5]], "relaxed_in": "r²SCAN+rVV10", "starting_structure": "an ordered model of a disordered alloy, made by putting other elements into a structure from the Materials Project or the Crystallography Open Database and relaxing it with the learned potential PET-OMat"}, "values": {"host_band_gap_eV": 1.42, "stable_charges": [1, -1], "further_charges_may_be_stable": true, "transition_levels": [{"charges": "+1/-1", "above_valence_band_eV": 0.21, "below_conduction_band_eV": 1.21}]}, "ground_state": {"method": "r²SCAN+rVV10", "program": "our DFT code", "energy_above_hull_meV_per_atom": 11, "magnetic_order": "none"}, "notes_on_the_results": {"notes": ["VASP then relaxed the perfect cell and four of the defect's structures in HSE06, on the same lattice but without dispersion forces. The perfect cell's atoms moved by up to 0.01 Å, which gained 0.00 eV, and the defect's structures were given the same moves beforehand. The valence-band top is the perfect cell's highest level, moved by r²SCAN's step from its k-point to the true top. The gap of 1.42 eV is HSE06's by our DFT code on r²SCAN's structure, plus the 0.02 eV by which relaxing widened it at the cell's k-point. These values leave out spin–orbit coupling, which narrows the ground state's gap by 0.16 eV.", "With r²SCAN+rVV10, VASP also relaxed the states that are stable or nearly so in a larger supercell, of 96 atoms whose images lie 15.2 Å apart, and corrected them likewise. That changed their energies by −0.06 eV at +1, −0.03 eV at 0 and −0.03 eV at −1. HSE06 wasn't run in that cell, and its energies at those charges are given the same changes.", "As the Fermi level rises through the gap, the defect's charge goes from +1 to −1. (+1/−1) lies 0.21 eV above the valence-band top and 1.21 eV below the conduction-band bottom. It takes more than one electron at once (negative U), and there the charge 0 lies 0.12 eV higher by a hydrogen-like estimate.", "Counting from the valence-band top, the study from r²SCAN+rVV10's energies, in HSE06's gap of 1.40 eV on r²SCAN's structure, has (0/−1) at 0.20 eV. That study's energy at a charge of 0 isn't plain r²SCAN's, whose self-interaction tends to spread a carrier. The trapped hole's energy is taken from its orbital, as calculated in the same structure without that carrier.", "At a charge of −1, it has 3 Se at 2.55 Å and 1 Te at 2.69 Å, where Cd had 3 Se at 2.66 Å and 1 Te at 2.78 Å. At a charge of +1, it has 3 Se at 2.43 to 2.60 Å and 1 Te at 2.77 Å, where Cd had 3 Se at 2.66 Å and 1 Te at 2.78 Å, and lies 0.6 Å off the site, and one Te atom has moved 0.9 Å off its site.", "The defect's own relaxation in HSE06 gained 0.02 eV at +1, 0.01 eV at 0 and 0.00 eV at −1.", "No starting structure put a second hole into the first one's distortion, so a state with two may lie lower than any here, which would deepen its level or add one.", "A charge of 0 came out stable in r²SCAN, and here its energy is only an estimate, so the level that skips it may be false.", "Another form of this crystal is 3 meV per atom lower, so this one may be unstable to a distortion that this supercell can't hold."]}, "run_times": {"this_property": ["Our DFT code, r²SCAN single point, 2 runs (8 atoms): 8 s (54 k-points) and 12 s (256 k-points) on 4 vCPUs (AMD EPYC).", "Our DFT code, r²SCAN single point with band energies, 3 runs (8 atoms, 5×5×5 k-mesh): from 9 s (bands at 2 k-points) to 17 s (bands at 36 k-points) on 4 vCPUs (AMD EPYC), summing to 36 s.", "Our DFT code, HSE06 single point with band energies (8 atoms, 54 k-points, bands at 1 k-point): 26 s on 16 vCPUs (AMD EPYC).", "Our DFT code, r²SCAN DFPT Γ-point phonons, permittivity and Born charges with their ground state (8 atoms, 5×5×5 k-mesh, 7×7×7 k-mesh for the density and further k-points of its own for the field's response): 76 s on 16 vCPUs (AMD EPYC).", "pydefect, finite-size charge corrections, 21 runs: 2 to 5 s each on 4 vCPUs, summing to 56 s.", "Its runs, timed or not, include those on the perfect crystal, and the semilocal search for the defect's structures."]}}